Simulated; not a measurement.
{"formula": "Cs2MnSn3O8", "space_group": "R3m", "property": "Bader charges", "method": {"name": "r²SCAN+U (U = 1.7 eV on Mn), with Bader's analysis of the density", "program": "our DFT code", "known_error": "In our tests on over 100 crystals, our DFT code's and VASP's mean charges of an element differed by 0.01 e in the median, and by about 0.3 e at most, in perchlorates, where our DFT code's match a calculation with all the electrons."}, "notes": ["A Bader charge is not an oxidation state: in a salt it's usually smaller, and in an alloy it also counts how the atoms share the space.", "Our own script averages the atoms' charges, and gives any maximum of the density on a bond between two like atoms of a non-metal or metalloid to those atoms.", "The values leave out spin–orbit coupling.", "The remaining notes are on the crystal's structure and ground state.", "In our tests on oxides of divalent Mn or Ni, the gap in r²SCAN with a U was mostly too narrow, by up to 1.8 eV.", "r²SCAN+U can choose the wrong magnetic order, or give one to a crystal that really has none."], "values": {"mean_charges_e": {"Cs": 0.87, "Mn": 1.51, "Sn": 2.49, "O": -1.34}, "mean_basin_volumes_Å3": {"Cs": 35.6, "Mn": 10.7, "Sn": 10.5, "O": 15.9}}, "structure": {"cell": {"a": 6.395, "c": 21.647}, "sites": [["Cs", "3a", 0, 0, 0], ["Cs", "3a", 0, 0, 0.353], ["Mn", "3a", 0, 0, 0.5148], ["Sn", "9b", 0.1662, 0.8338, 0.8348], ["O", "3a", 0, 0, 0.2184], ["O", "3a", 0, 0, 0.7841], ["O", "9b", 0.1597, 0.8403, 0.1217], ["O", "9b", 0.1783, 0.8217, 0.5512]], "relaxed_in": "r²SCAN+U (U = 1.7 eV on Mn)", "starting_structure": "a guess, made by putting other elements into another crystal's structure, and relaxing or resizing it with learned potentials"}, "ground_state": {"method": "r²SCAN+U", "program": "our DFT code", "energy_above_hull_meV_per_atom": 0, "magnetic_order": "antiferromagnetic"}, "notes_on_the_results": {"notes": ["The basins leave out 6% of the cell, where the density is under 0.001 electrons per bohr³."]}, "run_times": {"this_property": ["Our DFT code, r²SCAN+U single point with Bader charges (28 atoms, 100 k-points, spin-polarised): 2.4 min on 16 vCPUs (Intel Xeon)."]}}